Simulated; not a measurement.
{"formula": "La3FeGaS7", "space_group": "P6_3", "property": "surface energy and band edges", "of": {"face": "(0 0 0 1)", "terminations": ["S (out of FeS4), with 3 La at 1.30 Å beneath it as cut", "Ga, with FeS3 (out of FeS4) at 0.86 Å and 3 S at 2.26 Å beneath it as cut"]}, "method": {"name": "r²SCAN on a slab", "program": "dft"}, "notes": ["Those differ slightly, which adds to the error of any difference between the runs, and can by itself fail a check.", "The cut isn't flat, but goes round some atoms.", "The cut breaks 10.0 La–S (3.04 to 3.61 Å), 3.3 Fe–S (2.55 to 2.57 Å) and 2.2 Ga–S (2.24 Å) bonds per nm², for the two new faces together.", "The slab's two sides differ, so its energy and stress are their means, and any pair of numbers is in the order of the terminations.", "The slab is bare and stoichiometric. A learned potential (PET-OMat) chose its cut.", "The remaining notes are on the crystal's structure and ground state.", "r²SCAN can choose the wrong magnetic order, or give one to a crystal that really has none."], "caution": "Some of these results are doubtful; see the notes after them.", "values": {"mean_surface_energy_J_per_m2": null, "ionisation_energy_eV": null, "electron_affinity_eV": null}, "structure": {"cell": {"a": 10.194, "c": 6.095}, "sites": [["La", "6c", 0.1426, 0.3738, 0], ["Fe", "2a", 0, 0, 0.207], ["Ga", "2b", "1/3", "2/3", 0.5801], ["S", "2b", "1/3", "2/3", 0.2133], ["S", "6c", 0.0886, 0.2287, 0.451], ["S", "6c", 0.0983, 0.5791, 0.7264]], "relaxed_in": "r²SCAN", "starting_structure": "a measured one from the Crystallography Open Database", "slab": {"atoms": 144, "thickness_A": 18.3, "surface_cell": {"a": 10.14, "b": 17.75, "gamma": 89.8}}}, "ground_state": {"method": "r²SCAN", "program": "dft", "energy_above_hull_meV_per_atom": 0, "magnetic_order": "antiferromagnetic", "kind_of_order_is_decided_in_this_method": false}, "notes_on_the_results": {"notes": ["As cut, the slab has an electric field inside, from a polar cut or from charge that passes between its sides, and it wasn't relaxed. Another termination of this face needn't have one. Such a field tilts a slab's levels, and makes its energy depend on its thickness. So its figures are unreliable, and none is given as a value.", "The remaining notes are on the crystal's structure and ground state.", "The magnetic order is undecided, since the states that were compared may fill their orbitals differently.", "A distortion to a lower symmetry strains the crystal by up to 0.6% and shifts atoms by up to 0.04 Å, which is averaged out in the structure that is given.", "Without a U, the gap in r²SCAN of a compound with moments on an open d shell can be several times too narrow."], "on_the_method": {"known_error": "None applies, since it gives no value."}}, "run_times": {"this_property": ["The learned potential PET-OMat, first guess at the structure, which DFT may not use (48 atoms): 11 s on 4 vCPUs (Intel Xeon).", "The learned potential PET-OMat, screening and relaxations of candidate slabs, 5 runs: from 9 s (at most 96 atoms) to 8.6 min (at most 200 atoms, 7 faces) on 16 vCPUs, summing to 18 min.", "r²SCAN single point, 6 runs (spin-polarised, cell with vacuum): from 4.5 min (144 atoms, 6 k-points) to 52 min (144 atoms, 24 k-points) on 32 vCPUs, summing to 2.2 h.", "r²SCAN single point, 7 runs (spin-polarised): from 85 s (48 atoms, 6 k-points, cell with vacuum) to 4.2 min (96 atoms, 6 k-points, cell with vacuum) on 16 vCPUs (AMD EPYC), summing to 18 min.", "r²SCAN single point, out of memory (240 atoms, 16 k-points, spin-polarised, cell with vacuum): 21 s on 16 vCPUs (AMD EPYC).", "r²SCAN relaxation in a fixed cell (48 atoms, 12 k-points, spin-polarised, cell with vacuum, 6 steps): 4.9 min on 16 vCPUs (AMD EPYC).", "r²SCAN relaxation in a fixed cell, 2 runs (6 k-points, spin-polarised, cell with vacuum, 7 steps): 5.3 min (96 atoms) and 14 min (144 atoms) on 32 vCPUs (AMD EPYC).", "r²SCAN relaxation in a fixed cell (96 atoms, 12 k-points, spin-polarised, cell with vacuum, 4 steps): 91 min on 16 vCPUs (AMD EPYC).", "r²SCAN single point (96 atoms, 15 k-points, spin-polarised, cell with vacuum): 2.4 h on 16 vCPUs (AMD EPYC).", "r²SCAN single point (48 atoms, 264 k-points, spin-polarised): 58 min on 32 vCPUs (AMD EPYC).", "r²SCAN single point with band energies (96 atoms, 15 k-points, bands at 17 k-points, spin-polarised, cell with vacuum): 2.7 h on 16 vCPUs (AMD EPYC).", "HSE06 single point with band energies (24 atoms, 12 k-points, bands at 1 k-point, spin-polarised): 2.5 min on 16 vCPUs (AMD EPYC).", "r²SCAN single point with band energies, 2 runs (24 atoms, bands at 1 k-point, spin-polarised): 22 s (12 k-points) and 51 s (45 k-points) on 16 vCPUs (AMD EPYC).", "r²SCAN single point with band energies (144 atoms, 6 k-points, bands at 14 k-points, spin-polarised, cell with vacuum): 10 min on 32 vCPUs (AMD EPYC).", "HSE06 single point, with its SCF unconverged, 2 runs (48 atoms, 6 k-points, spin-polarised, cell with vacuum): 15 to 34 min each on 16 vCPUs (AMD EPYC).", "HSE06 single point (96 atoms, 2 k-points, spin-polarised, cell with vacuum): 14 min on 32 vCPUs (Intel Xeon).", "Together these used 258 vCPU-hours.", "These runs were for 4 cuts of its faces together."]}}